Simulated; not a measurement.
{"what": "The passage of one K atom through monolayer 1T-TiS₂ with one S vacancy in the upper face.", "series": ["Metals through monolayer 1T-TiS₂ with one S vacancy in the upper face (the metal changes)", "K through openings in monolayer 1T-TiS₂ (the opening changes)", "K through sheets with one chalcogen vacancy in the upper face (the sheet changes)"], "method": "Plane-wave PAW DFT in our DFT code, with a smooth cutoff about 360 eV, Gaussian smearing of 0.05 eV, a dipole correction and a search for lower electronic states at each minimum and top. Structures, and every value that names no other method, are from r²SCAN+rVV10 on a shifted 2×2 k-mesh, at its own lattice constant. The values of HSE06+rVV10, rev-vdW-DF2, RPBE are single points at those structures, and not their own minima or saddles. HSE06's rVV10 has our DFT code's own fitted damping. RPBE has no dispersion. Each value under energies includes the change that r²SCAN+rVV10 gave on a shifted 4×4 k-mesh. The periodic cell is neutral, with one guest, and the sheet free-standing, with no substrate, metal film or field. Energies are static, with no zero-point or thermal terms, and with collinear spin and no spin–orbit coupling.", "search": "The learned potential PET-MAD-S 1.6 proposed the structures: it dropped the atom on up to ten spots of each face (or of one, where they're alike) and put it at 16 random places in the sheet, all within 2.6 Å of the defect's middle, and relaxed 15 ways through, of which 3 had their minima relaxed in DFT. The minima and tops given here were then relaxed in r²SCAN+rVV10, with every atom free and the cell fixed, the tops by a climbing elastic band. The atom was also dropped into the widest channel in r²SCAN+rVV10 itself. The path is the lowest over all those hops, which may be joined through copies by symmetry. Hops that looked far lower than the highest weren't climbed. No path was tried on which the atom stays behind in place of one of the sheet's, so a lower route may exist. Bands were split at their relaxed dips, which then count as stops. The landings and the path were chosen on the coarser k-mesh. In choosing the deepest minimum, one more within 0.15 eV of the lowest was also compared on the finer one.", "lab_check": "The barriers are unchecked, as we found no measured one for a metal's passage through a known opening. Against related measurements, mostly on supported sheets or bulk crystals, r²SCAN+rVV10 missed two of our marks. Taking a top under the free atom's energy plus 0.3 eV as passable, it gave 4 of 5 reported outcomes (3 of them inferred with DFT's help), but not the only one that was blocked, Au at bilayer silica. For K on graphene it gave a binding 46% (0.46 eV) stronger, and a height just over 7% lower, than those on graphite, against marks of 25% and 7%. It met our marks on 6 bond lengths in graphene's holes (1.2% off on average; 4 are EXAFS fits of N-doped carbon powders) and on adatoms' sites and magnetism (5 of 6 right, but not Co's site).", "known_errors": "The search can miss a lower path or minimum. A second one, with other random starts and twice the effort, moved 5 of 58 random cases' barriers by over 0.1 eV: one down by 0.4 eV (53%), and four up by 8 to 14%. Another learned potential led DFT to a barrier over 0.1 eV lower in 2 of 27 (by 4 to 5%), and to such a deeper minimum in 1 of 28 (by 7% of its binding). Cells about twice as large moved 10 barriers by 0.05 eV on average (1.5% of their mean, but 45% of the smallest), and their binding energies by up to 7%, though the cases that depend most on the k-mesh weren't among them. In 4 cases VASP, on the same structures, differed by up to 0.02 eV in the barrier (at most 8%) and up to 0.13 eV in the binding energy (29% of that one).", "definitions": "A minimum counts if the guest has pulled none of the sheet's atoms from its place and lies within 3.4 Å of the defect's axis, or else only where no other was found. A landing is the lowest such one that an atom dropped from that side relaxed into, which can lie within the sheet, or at which the proposed paths stopped at over 1.9 Å from the middle on that side, if the way from there has the same top. A barrier is the path's top over that landing, so it leaves out the energy to get away again afterwards. The binding energy is the free atom's and the empty sheet's, less that of the deepest minimum that counts, which needn't lie on the path. A height is over the sheet's middle plane, as that lies about the atom. The solid metal is bcc K. A stop at which one of the sheet's atoms has crossed to the other face is no landing.", "empty_sheet": {"cell": "Ti16S31", "unstrained_lattice_constant_A": 3.411, "faces_are_alike": false, "widest_straight_channel_radius_to_the_nuclei_A": 1.9, "cell_moment_muB": {"r²SCAN+rVV10": 1.98, "HSE06+rVV10": 2.0, "rev-vdW-DF2": 1.12, "RPBE": 1.4}, "work_function_of_the_upper_face_eV": 5.68, "about": "This is the lowest form that was found from starts near the plain cut. One whose atoms have hopped to other sites could be lower.", "largest_move_as_the_opening_relaxed_A": 0.4}, "free_atom_moment_muB": {"r²SCAN+rVV10": 1.0, "HSE06+rVV10": 1.0, "rev-vdW-DF2": 1.0, "RPBE": 1.0}, "energies": {"barrier_from_above_eV": {"r²SCAN+rVV10": 4.74, "HSE06+rVV10": 4.63, "rev-vdW-DF2": 4.31, "RPBE": 4.53}, "barrier_from_below_eV": {"r²SCAN+rVV10": 4.8, "HSE06+rVV10": 4.71, "rev-vdW-DF2": 4.35, "RPBE": 4.58}, "binding_energy_eV": {"r²SCAN+rVV10": 3.4, "HSE06+rVV10": 3.36, "rev-vdW-DF2": 3.08, "RPBE": 2.79}, "top_over_the_free_atom_eV": {"r²SCAN+rVV10": 1.42, "HSE06+rVV10": 1.37, "rev-vdW-DF2": 1.3, "RPBE": 1.82}, "top_over_the_deepest_minimum_eV": {"r²SCAN+rVV10": 4.82, "HSE06+rVV10": 4.73, "rev-vdW-DF2": 4.38, "RPBE": 4.6}, "deepest_minimum_over_the_solid_metal_eV": {"r²SCAN+rVV10": -2.48}, "top_over_the_solid_metal_eV": {"r²SCAN+rVV10": 2.34}, "deepest_minimum_over_an_adatom_on_the_perfect_sheet_eV": {"r²SCAN+rVV10": 0.05, "HSE06+rVV10": -0.19, "rev-vdW-DF2": 0.12, "RPBE": 0.1}, "top_over_an_adatom_on_the_perfect_sheet_eV": {"r²SCAN+rVV10": 4.87, "HSE06+rVV10": 4.54, "rev-vdW-DF2": 4.5, "RPBE": 4.7}}, "agreement": {"barrier_from_above": "The 4 functionals span 0.43 eV (9% of r²SCAN+rVV10's value), and agree on the sign.", "binding_energy": "The 4 functionals span 0.61 eV (18% of r²SCAN+rVV10's value), and agree on the sign.", "top_over_the_free_atom": "The 4 functionals span 0.52 eV (37% of r²SCAN+rVV10's value), and agree on the sign."}, "rates": {"about": "log₁₀ of the passages a second of an atom at the upper landing, by Arrhenius's law with an assumed, and not calculated, attempt frequency of 10¹³ per second. It leaves out getting away on the far side, and the atom's leaving by easier ways.", "at_100_C": {"r²SCAN+rVV10": -51.0, "HSE06+rVV10": -49.5, "rev-vdW-DF2": -45.2, "RPBE": -48.2, "spread_in_decades": 5.8}, "at_400_C": {"r²SCAN+rVV10": -22.5, "HSE06+rVV10": -21.7, "rev-vdW-DF2": -19.3, "RPBE": -20.9, "spread_in_decades": 3.2}}, "landing_from_above": {"height_A": 2.88, "nearest_neighbours_A": {"S": [3.56, 3.57, 3.58, 3.58, 3.59, 3.59], "Ti": [3.84, 3.84, 3.85]}, "guest_hirshfeld_moment_muB": 0.01, "guest_bader_charge_e": 0.9, "largest_move_of_a_sheet_atom_A": 0.11, "cell_moment_muB": {"r²SCAN+rVV10": 3.0, "HSE06+rVV10": 3.0, "rev-vdW-DF2": 2.58, "RPBE": 2.9}, "work_function_of_the_upper_face_eV": 4.79}, "landing_from_below": {"height_A": -3.68, "nearest_neighbours_A": {"S": [3.07, 3.07, 3.07]}, "guest_hirshfeld_moment_muB": 0.0, "guest_bader_charge_e": 0.9, "largest_move_of_a_sheet_atom_A": 0.08, "cell_moment_muB": {"r²SCAN+rVV10": 3.0, "HSE06+rVV10": 3.0, "rev-vdW-DF2": 2.33, "RPBE": 2.77}, "work_function_of_the_upper_face_eV": 5.69}, "deepest_minimum": {"height_A": 3.77, "nearest_neighbours_A": {"S": [3.09, 3.09, 3.09], "Ti": [3.83]}, "guest_hirshfeld_moment_muB": 0.0, "guest_bader_charge_e": 0.9, "sheet_bonds_opened": ["S–Ti from 2.42 to 4.35 Å"], "sheet_bonds_made": ["S–Ti from 4.32 to 2.48 Å"], "largest_move_of_a_sheet_atom_A": 3.16, "cell_moment_muB": {"r²SCAN+rVV10": 3.0, "HSE06+rVV10": 3.0, "rev-vdW-DF2": 2.33, "RPBE": 2.77}, "work_function_of_the_upper_face_eV": 4.25}, "top_of_the_path": {"height_A": -1.06, "nearest_neighbours_A": {"S": [2.71, 2.71, 2.73, 3.28], "Ti": [3.42, 3.46, 3.46, 3.73, 3.73]}, "guest_hirshfeld_moment_muB": 0.0, "guest_bader_charge_e": 0.77, "sheet_bonds_opened": ["S–Ti from 2.39 to 5.16 Å", "S–Ti from 2.41 to 5.17 Å", "S–Ti from 2.42 to 2.93 Å"], "sheet_bonds_made": ["S–Ti from 4.01 to 2.24 Å"], "largest_move_of_a_sheet_atom_A": 2.19, "cell_moment_muB": {"r²SCAN+rVV10": 2.99, "HSE06+rVV10": 3.0, "rev-vdW-DF2": 1.0, "RPBE": 1.0}, "work_function_of_the_upper_face_eV": 5.42, "energy_of_bending_the_sheet_alone_eV": 4.27}, "path": {"about": "From above to below, in r²SCAN+rVV10, without the finer mesh. Energies count from the landing from above, and the images' include the smearing's entropy.", "steps": [{"minimum_eV": 0.0, "height_A": 2.88, "nearest_neighbours_A": {"S": [3.56, 3.57, 3.58, 3.58, 3.59, 3.59], "Ti": [3.84, 3.84, 3.85]}}, {"hop": "climbed", "top_eV": 4.76, "images_height_A": [2.88, 2.68, 1.9, 0.53, -1.06, -3.13, -3.9, -3.75, -3.68], "images_eV": [0.0, 2.03, 2.67, 3.71, 4.76, 3.11, 2.15, 0.0, -0.06], "images_cell_moment_muB": [3.0, 3.0, 3.0, 3.0, 3.0, 3.0, 3.0, 3.0, 3.0]}, {"minimum_eV": -0.06, "height_A": -3.68, "nearest_neighbours_A": {"S": [3.07, 3.07, 3.07]}}], "crosses_this_far_from_the_axis_A": 0.9, "higher_paths_tops_eV": [5.24, 5.7]}, "structures": {"about": "Cartesian positions in Å, from r²SCAN+rVV10, of the guest and of 24 of the sheet's atoms about its way.", "cell": [[13.645, 0.0, 0.0], [-6.822, 11.817, 0.0], [0.0, 0.0, 17.0]], "empty": ["Ti -1.99 1.11 -0.25", "S -1.68 -0.97 -1.39", "Ti -3.43 4.00 0.07", "S -1.72 2.87 1.35", "S -3.55 2.06 -1.51", "Ti -0.02 -2.27 -0.25", "S 1.62 -2.92 1.35", "S 0.01 -4.10 -1.51", "Ti 2.00 1.15 -0.21", "S 3.35 0.04 1.37", "S 1.65 -0.95 -1.35", "Ti 0.01 3.92 -0.02", "S 1.71 2.89 1.37", "S 0.00 1.90 -1.35", "S -1.72 4.93 -1.38", "Ti 3.41 -1.94 -0.01", "S 3.56 2.05 -1.51", "S 1.72 4.94 -1.39", "Ti -5.21 0.97 0.05", "S -3.34 0.03 1.36", "S -5.14 -0.99 -1.39", "S -5.11 2.95 1.46", "Ti -3.42 -1.97 0.00", "S -1.64 -2.91 1.36"], "landing_from_above": ["K 0.00 0.01 2.76", "Ti -2.00 1.16 -0.32", "S -1.67 -0.96 -1.41", "Ti -3.47 4.02 0.07", "S -1.68 2.83 1.35", "S -3.60 2.08 -1.53", "Ti 0.00 -2.31 -0.32", "S 1.61 -2.87 1.35", "S 0.00 -4.16 -1.53", "Ti 2.00 1.16 -0.32", "S 3.29 0.04 1.35", "S 1.67 -0.96 -1.41", "Ti 0.00 3.94 -0.03", "S 1.68 2.83 1.35", "S 0.00 1.93 -1.41", "S -1.73 4.94 -1.37", "Ti 3.41 -1.97 -0.04", "S 3.60 2.08 -1.53", "S 1.73 4.94 -1.37", "Ti -5.21 0.99 0.07", "S -3.29 0.04 1.35", "S -5.14 -0.97 -1.37", "S -5.11 2.95 1.50", "Ti -3.41 -1.97 -0.04", "S -1.61 -2.87 1.35"], "landing_from_below": ["K 0.00 0.00 -3.72", "Ti -2.01 1.16 -0.19", "S -1.67 -0.96 -1.33", "Ti -3.46 4.03 0.03", "S -1.71 2.89 1.37", "S -3.55 2.05 -1.52", "Ti 0.00 -2.32 -0.19", "S 1.65 -2.93 1.38", "S 0.00 -4.10 -1.52", "Ti 2.01 1.16 -0.19", "S 3.36 0.04 1.38", "S 1.67 -0.96 -1.33", "Ti 0.00 3.96 0.04", "S 1.71 2.89 1.37", "S 0.00 1.93 -1.33", "S -1.70 4.94 -1.39", "Ti 3.43 -1.98 0.04", "S 3.55 2.05 -1.52", "S 1.71 4.93 -1.39", "Ti -5.22 0.98 0.04", "S -3.36 0.04 1.37", "S -5.13 -0.99 -1.39", "S -5.12 2.96 1.44", "Ti -3.43 -1.98 0.04", "S -1.65 -2.93 1.37"], "deepest_minimum": ["K 0.00 -1.85 3.64", "Ti -2.01 0.88 0.15", "S -1.73 -0.86 -1.45", "Ti -3.38 3.97 -0.07", "S -1.66 2.96 1.30", "S -3.37 1.97 -1.43", "Ti 0.00 -1.92 -0.19", "S 1.70 -2.92 1.30", "S 0.00 -3.89 -1.52", "Ti 2.01 0.87 0.15", "S 3.55 -0.04 1.47", "S 1.73 -0.86 -1.45", "Ti 0.00 4.31 0.16", "S 1.66 2.96 1.30", "S 0.00 0.10 1.25", "S -1.64 4.93 -1.42", "Ti 3.48 -2.01 -0.11", "S 3.37 1.98 -1.42", "S 1.64 4.93 -1.42", "Ti -5.22 1.03 -0.07", "S -3.55 -0.04 1.47", "S -5.13 -0.93 -1.49", "S -5.13 3.01 1.35", "Ti -3.48 -2.00 -0.11", "S -1.70 -2.92 1.29"], "top_of_the_path": ["K -1.33 0.77 -1.23", "Ti -3.22 1.86 1.41", "S -1.81 -1.79 -1.97", "Ti -3.27 4.33 0.01", "S -1.45 3.16 1.41", "S -3.67 2.12 -0.85", "Ti -0.10 -2.39 -0.52", "S 1.57 -2.84 1.23", "S 0.07 -4.35 -1.57", "Ti 2.02 1.28 -0.52", "S 3.24 0.06 1.23", "S 1.50 -0.87 -1.47", "Ti 0.26 4.01 -0.28", "S 1.69 2.84 1.21", "S 0.64 2.47 -1.97", "S -1.67 4.97 -1.49", "Ti 3.37 -1.95 -0.15", "S 3.80 2.12 -1.57", "S 1.95 5.07 -1.43", "Ti -5.38 0.66 0.01", "S -3.46 -0.32 1.41", "S -5.14 -1.04 -1.48", "S -5.13 2.96 1.81", "Ti -3.35 -2.23 -0.28", "S -1.61 -2.88 1.21"]}, "run_times": ["relaxation with r²SCAN+rVV10 in our DFT code (3 atoms): 6 s on 8 vCPUs (AMD EPYC).", "starting structures, relaxed by the learned potential PET-MAD-S 1.6 (47 atoms): 35 s on 4 vCPUs (AMD EPYC).", "r²SCAN+rVV10 relaxations in our DFT code, with searches for lower electronic states, 23 runs (47 to 48 atoms): 149 to 928 s each on 16 vCPUs (AMD EPYC, Intel Xeon).", "a search for resting places and paths, by the learned potential PET-MAD-S 1.6 (48 atoms): 1,059 s on 8 vCPUs (AMD EPYC).", "r²SCAN+rVV10 climbing elastic band in our DFT code, with a search for lower electronic states at its top, 5 runs (48 atoms): 951 to 2,603 s each on 16 vCPUs (AMD EPYC, AMD EPYC 9755, Intel Xeon).", "single points in our DFT code, with searches for lower electronic states, by r²SCAN+rVV10, rev-vdW-DF2, RPBE, 7 runs (1 to 48 atoms): 33 to 904 s each on 16 vCPUs (AMD EPYC, AMD EPYC 9755, Intel Xeon).", "HSE06+rVV10 single point in our DFT code, started from r²SCAN+rVV10's, with searches for lower electronic states, 4 runs (48 atoms): 32 to 43 s each on one H100.", "single points in our DFT code, with searches for lower electronic states, by r²SCAN+rVV10 (47 atoms): 167 s on 16 vCPUs (AMD EPYC).", "HSE06+rVV10 single point in our DFT code, started from r²SCAN+rVV10's, with searches for lower electronic states, 2 runs (1 to 47 atoms): 10 to 37 s each on one H200.", "r²SCAN+rVV10 relaxation of the solid metal in our DFT code (1 atoms): 9 s on 8 vCPUs (AMD EPYC)."]}